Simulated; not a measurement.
{"title": "Selective deposition: the packing of a layer of toluidine [p-toluidine] on bare Ru(0001)", "series": [{"series": "Selective deposition: a layer of toluidine [p-toluidine] on each surface", "what_changes": "the surface"}, {"series": "Selective deposition: a layer of each inhibitor on bare Ru(0001)", "what_changes": "the inhibitor"}], "layer": "a layer of C₇H₈N from toluidine, held by C–Ru and N–Ru bonds", "equation": "toluidine → C₇H₈N* + ½ H₂", "notation": "A star marks what is bound to the surface.", "method": {"slab": "The slab was cut from the bulk crystal, with 4 atomic layers. The lowest 2 are held at the bulk's places. Its pattern was then repeated in a wider cell. For this record DFT relaxed all but the 50 held atoms of the slab's 100 (Ru₁₀₀), in a periodic cell of 13.49 by 13.49 Å at 120° (1.57 nm²) that is 27.5 Å high.", "dft": "Plane-wave PAW DFT, with a cutoff of 510 eV (around which the plane waves fade out), a 2×2 mesh of k-points shifted from Γ by 0.5 and 0.5 of a step, Gaussian smearing of 0.2 eV and a dipole correction. Each gas is one molecule in a box, at the same cutoff. Structures were converged on r²SCAN+rVV10's own forces, nearly always to 0.04 eV/Å, and to 0.1 unless a doubt says otherwise, by our optimiser, in which a learned potential only chooses the next point. Each energy is then a single point with a search for lower electronic states, magnetic ones included. The values in optB88-vdW, rev-vdW-DF2 and RPBE are such single points on r²SCAN+rVV10's structures, and not those methods' own minima or saddles. RPBE has no dispersion term, so can put a state that dispersion binds, as it does a large adsorbed molecule, far too high.", "form": "Its form is the product of a first reaction on the clean face: scission of its N–H bond. Our rule on r²SCAN+rVV10's rates picked it as the likeliest to last, of the forms that were calculated. The hydrogen that it leaves on the face is taken to go as H₂, with no barrier calculated. The fragment may well go on to lose more, which this layer leaves out.", "search": "Molecules were added one at a time, from 405 starts in all, which the potential PET-MAD (PET-MAD-S 1.6, learned from r²SCAN without spin), with D3(BJ) added, relaxed and ranked. The molecules could change their sites, and evenly spaced starts were tried too. The best were also annealed from 450 K with a second learned potential. At each listed coverage DFT took a few steps from the best few of each search, and relaxed the lowest. A lower packing may exist."}, "known_errors": ["This method's transition states missed our check against measurements: r²SCAN+rVV10 put 18 of 19, mostly of small molecules on silicon and metals, lower against the gas than experiments do, and was off by 0.38 eV on average (76% of their mean size, or 3.7 decades in a rate at 250 °C), and rev-vdW-DF2 by 0.30 eV (59%). A second check judged r²SCAN+rVV10's mean errors by pass marks that we fixed beforehand. Its measurements are mostly of small molecules, and its desorptions mostly of weakly bound ones, near 200 K. The 55 free-energy barriers to desorption from metals were 22% off, mostly too high, which passes, but is no better than guessing one value for all (rev-vdW-DF2 was 30% off, mostly too low, and misses). Without Au and Ag r²SCAN+rVV10's error is 32%, which would miss. The 31 on bare oxides and graphite were 18% off, which passes (rev-vdW-DF2 was 29% off, and misses). The 20 prefactors of desorption were 1.5 decades off, mostly too high, which only just passes, but is no better than guessing one value for all. The 16 free-energy barriers to a first reaction on metals were 26% off, mostly too low, which misses (rev-vdW-DF2 was 26% off, mostly too low, and misses). The 14 free-energy barriers to a layer's decomposition on metals were 51% off, mostly too high, which misses, and is no better than guessing one value for all (rev-vdW-DF2 was 50% off, and misses). The worst was four times too high, in a perfect layer that left its fragments no free site, and 3 more layers gave no value. The 10 chances that a precursor reacts at a collision were 4.2 decades off, too high in 8, which misses, and is no better than guessing one value for all (rev-vdW-DF2 was 4.0 decades off, too high in 8, and misses). About half of those references are our estimates from the dose that saturates a face, whereas the calculation is for its best site. The 12 chances that H₂ or CH₄ reacts at a collision with a metal were 1.6 decades off, too high in 12, which passes (rev-vdW-DF2 was 1.0 decades off, too high in 10, and passes). The 43 full layers' densities were 27% off, which misses. On metals the outcome was right for 42 of 43 molecules that react on heating, and 18 of 27 that leave whole, which misses. Another 5 of its slowest cases hadn't ended. No rate was checked for a precursor of Mo, Ru or Hf, on a native oxide, or for any precursor on a layer.", "Of 30 random early layers that were searched again, twice as hard and from another seed, 28 (nine on conductors) were compared in r²SCAN+rVV10, as the other two had since been given another form. The full layer's count changed in 10 (36%), by one molecule in seven and by two in three, so its density is rough. At the same coverage the mean energy of adding moved by 0.05 eV on average (4% of its mean size), either way. The first molecule's moved by over 0.1 eV in five, and by 0.69 eV (32%) at most.", "Every molecule takes one form, that of the first on the clean face, and counts only if it lies about as close to the face as that. Later reactions, such as further bonds to the face or cross-links, are left out, as are the barriers to adding each molecule. The cell holds a whole number of molecules, so the density comes in steps of 0.63 per nm². A real layer has disorder and gaps that so small a cell can't show.", "Energies are electronic ones, extrapolated to no smearing, with no zero-point, thermal or entropy terms and no spin–orbit coupling. They hold for this slab and coverage, and the slab's size wasn't varied for this case.", "These are calculated steps on ideal slabs, and no forecast of whether or where a film grows, even where the methods agree. A rule that we built on such steps called 22 of 50 published cases of selective deposition rightly (44%), where always saying “no selectivity” gets 25."], "coverages": {"about": "An energy of adding is the equation's, for each molecule that was added since the row before, and is negative where that is favourable. Heights are those of each molecule's top atom above the clean face's four highest heavy atoms. The hidden share and the widest opening (a circle's diameter) are of the molecules' van der Waals spheres, seen from straight above. The spacing is the mean distance to the nearest molecule's foot. Charges are Bader's, for each molecule's largest fragment. All but the energies are r²SCAN+rVV10's.", "in_order": [{"molecules": 0, "per_nm2": 0.0, "dipole_e_Å": 0.04, "work_function_eV": 5.14}, {"molecules": 1, "per_nm2": 0.6, "energy_of_adding_eV": {"r²SCAN+rVV10": -2.99, "rev-vdW-DF2": -2.58, "optB88-vdW": -2.37, "RPBE": -0.38}, "bonds_to_the_face": {"C–Ru": {"for_each_molecule": 4.0, "mean_Å": 2.24}, "N–Ru": {"for_each_molecule": 1.0, "mean_Å": 2.11}}, "heights_Å": [4.0], "spacing_Å": 13.5, "hidden_share": 0.28, "widest_opening_Å": 7.6, "charge_e": -0.63, "dipole_e_Å": 0.65, "work_function_eV": 4.43}, {"molecules": 2, "per_nm2": 1.3, "bonds_to_the_face": {"C–Ru": {"for_each_molecule": 4.5, "mean_Å": 2.27}, "N–Ru": {"for_each_molecule": 1.0, "mean_Å": 2.13}}, "heights_Å": [4.0, 4.1], "spacing_Å": 6.5, "hidden_share": 0.56, "widest_opening_Å": 6.1, "charge_e": -0.7, "dipole_e_Å": 1.06, "work_function_eV": 3.93}, {"molecules": 3, "per_nm2": 1.9, "is": "the full layer", "bonds_to_the_face": {"C–Ru": {"for_each_molecule": 5.0, "mean_Å": 2.29}, "N–Ru": {"for_each_molecule": 1.0, "mean_Å": 2.14}}, "heights_Å": [4.1, 4.1, 4.1], "spacing_Å": 6.8, "hidden_share": 0.84, "widest_opening_Å": 1.8, "charge_e": -0.75, "dipole_e_Å": 1.34, "work_function_eV": 3.59}, {"molecules": 4, "per_nm2": 2.5, "is": "one more than the full layer", "bonds_to_the_face": {"C–Ru": {"for_each_molecule": 3.8, "mean_Å": 2.27}, "N–Ru": {"for_each_molecule": 1.2, "mean_Å": 2.15}}, "heights_Å": [4.1, 4.1, 4.2, 7.6], "spacing_Å": 5.2, "hidden_share": 0.92, "widest_opening_Å": 1.6, "charge_e": -0.69, "dipole_e_Å": 1.51, "work_function_eV": 3.39}]}, "full_layer": {"criterion": "By our own criterion the layer is full once further molecules would each gain over 2.0 eV less than the first, on average. That is, roughly and within bounds of our own, how much more weakly a molecule could bind and still be taken up and stay at 200 °C.", "molecules": 3, "per_nm2": 1.9, "count_by_each_method_among_the_listed_coverages": {"r²SCAN+rVV10": 3, "rev-vdW-DF2": 3, "optB88-vdW": 3, "RPBE": 4}}, "values": [{"quantity": "the energy of adding the first molecule", "eV": {"r²SCAN+rVV10": -2.99, "rev-vdW-DF2": -2.58, "optB88-vdW": -2.37, "RPBE": -0.38}, "agreement": "The slab's 3 methods with dispersion agree on the sign, and span 0.62 eV, or 21% of r²SCAN+rVV10's value. RPBE, without dispersion, has the same sign as r²SCAN+rVV10."}, {"quantity": "the mean energy of adding a molecule, up to the full layer", "eV": {"r²SCAN+rVV10": -2.86, "rev-vdW-DF2": -2.46, "optB88-vdW": -2.26, "RPBE": -0.11}, "agreement": "The slab's 3 methods with dispersion agree on the sign, and span 0.60 eV, or 21% of r²SCAN+rVV10's value. RPBE, without dispersion, has the same sign as r²SCAN+rVV10."}], "notes": ["On a 3×3 mesh of k-points, r²SCAN+rVV10 moves the first molecule's energy by +0.05 eV (2%).", "On a 3×3 mesh of k-points, r²SCAN+rVV10 moves the full layer's mean energy by +0.03 eV (1%)."], "structure": {"about": "The full layer as r²SCAN+rVV10 relaxed it, in Å, without the hydrogens on carbon. The vacuum lies along +z.", "cell_in_the_plane": [[13.49, 0.0], [-6.74, 11.68]], "molecules": ["C 1.19 15.92 15.30; C 1.28 14.63 14.52; C 2.54 13.95 14.42; C 2.64 12.51 14.45; C 1.43 11.71 14.43; N 1.45 10.34 14.48; C 0.15 12.37 14.42; C 0.10 13.81 14.39; H 2.39 10.03 14.73", "C -7.63 9.42 15.30; C -6.57 10.14 14.52; C -6.60 11.57 14.43; C -5.40 12.37 14.46; C -4.11 11.73 14.43; N -2.93 12.42 14.48; C -4.04 10.28 14.42; C -5.26 9.52 14.39; H -3.13 13.39 14.73", "C 2.41 5.02 15.30; C 1.26 5.59 14.52; C 0.03 4.84 14.43; C -1.27 5.48 14.46; C -1.35 6.92 14.43; N -2.54 7.59 14.48; C -0.13 7.70 14.42; C 1.14 7.02 14.39; H -3.29 6.94 14.73"], "atoms_of_the_face_that_they_are_bonded_to": "Ru 9.48 0.78 12.31; Ru 6.72 0.77 12.30; Ru 4.04 0.80 12.35; Ru 1.33 0.81 12.31; Ru 8.10 3.15 12.37; Ru 1.38 5.42 12.38; Ru -1.37 5.41 12.31; Ru 0.01 7.81 12.30; Ru -2.71 7.76 12.35; Ru 6.71 10.11 12.37; Ru 1.38 10.12 12.35; Ru -4.03 10.10 12.30"}, "run_times": ["search for a layer's packing with the learned potential PET-MAD and D3(BJ), 10 runs (116 to 260 atoms): 443 to 1,375 s each on 32 vCPUs (AMD EPYC).", "r²SCAN+rVV10 relaxation, with the learned potential PET-MAD choosing the steps, 3 runs (100 to 132 atoms): 84 to 262 s each on 16 vCPUs (AMD EPYC, Intel Xeon).", "r²SCAN+rVV10 single point, with a search for lower electronic states, 12 runs (100 to 244 atoms): 1,261 to 6,624 s each on 16 vCPUs (AMD EPYC, Intel Xeon).", "anneals by molecular dynamics, and relaxations with a learned potential, and not DFT, 9 runs (116 to 244 atoms): 95 to 174 s each on one shared H100.", "r²SCAN+rVV10 start of a relaxation, with the learned potential PET-MAD choosing the steps, 45 runs (116 to 244 atoms): 168 to 2,204 s each on 16 vCPUs (AMD EPYC, Intel Xeon).", "r²SCAN+rVV10 relaxation of a molecule in the DFT code, with the learned potential PET-MAD choosing the steps, 2 runs (2 to 17 atoms): 13 to 72 s each on 8 vCPUs (AMD EPYC, Intel Xeon).", "r²SCAN+rVV10 single point of a molecule in the DFT code, with a search for lower electronic states, 2 runs (2 to 17 atoms): 14 to 167 s each on 8 vCPUs (AMD EPYC, Intel Xeon).", "search for a layer's weakest molecule with the learned potential PET-MAD and D3(BJ) (148 atoms): 59 s on 16 vCPUs (AMD EPYC).", "rev-vdW-DF2 single point, with a search for lower electronic states, 6 runs (100 to 164 atoms): 635 to 3,189 s each on 16 vCPUs (AMD EPYC, Intel Xeon).", "optB88-vdW single point, with a search for lower electronic states, 6 runs (100 to 164 atoms): 687 to 1,197 s each on 16 vCPUs (AMD EPYC, Intel Xeon).", "RPBE single point, with a search for lower electronic states, 6 runs (100 to 164 atoms): 497 to 2,640 s each on 16 vCPUs (AMD EPYC, Intel Xeon).", "rev-vdW-DF2 single point of a molecule in the DFT code, with a search for lower electronic states, 2 runs (2 to 17 atoms): 14 to 49 s each on 8 vCPUs (AMD EPYC, Intel Xeon).", "optB88-vdW single point of a molecule in the DFT code, with a search for lower electronic states, 2 runs (2 to 17 atoms): 14 to 47 s each on 8 vCPUs (AMD EPYC, Intel Xeon).", "RPBE single point of a molecule in the DFT code, with a search for lower electronic states, 2 runs (2 to 17 atoms): 7 to 27 s each on 8 vCPUs (AMD EPYC, Intel Xeon).", "r²SCAN+rVV10 single point, with a search for lower electronic states, 3 runs (100 to 148 atoms): 797 to 1,216 s each on 32 vCPUs (AMD EPYC)."]}